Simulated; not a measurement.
{"formula": "CaIn2TiO6", "space_group": "R3", "property": "elastic stiffness", "method": {"name": "r²SCAN, from the stresses under strains of about 1% with the atoms relaxed, at 0 K", "program": "dft", "known_error": "In our tests of r²SCAN on semiconductors and insulators without moments, the bulk modulus was typically 6% from the measured one (167 crystals), and the shear modulus 4%, mostly too high (57)."}, "notes": ["The constants are the independent ones, in Voigt's notation, with x along a and y in the plane of a and b.", "The first three moduli are a polycrystal's, as Hill's means of Reuss's and Voigt's bounds, and they give the sound speeds and the Debye temperature. The hydrostatic bulk modulus is a single crystal's, in the limit of zero pressure. The minimum conductivity is Cahill's estimate of what vibrations alone would carry in the same solid fully disordered, at high temperature, and isn't the crystal's.", "An elastically stable crystal can still have unstable vibrations.", "The remaining notes are on the crystal's structure and ground state.", "In a wide-gap oxide of Ti, V, Nb, Ta, Mo or W, the gap in r²SCAN is typically 0 to 15% below the measured edge of absorption, by our tests."], "structure": {"cell": {"a": 5.449, "c": 14.524}, "sites": [["Ca", "3a", 0, 0, 0], ["In", "3a", 0, 0, 0.2178], ["In", "3a", 0, 0, 0.7209], ["Ti", "3a", 0, 0, 0.5118], ["O", "9b", 0.0282, 0.338, 0.1181], ["O", "9b", 0.0676, 0.6858, 0.2745]], "relaxed_in": "r²SCAN", "starting_structure": "a calculated one from the Alexandria database"}, "values": {"bulk_modulus_GPa": 164, "shear_modulus_GPa": 63.7, "young_modulus_GPa": 169, "poisson_ratio": 0.33, "elastically_stable": true, "elastic_constants_GPa": {"C11": 279, "C12": 148, "C13": 105, "C33": 223, "C44": 60.9, "C14": 9.4, "C15": 12.0}, "density_g_per_cm3": 5.52, "hydrostatic_bulk_modulus_GPa": 162, "bulk_modulus_bounds_GPa": [162, 166], "shear_modulus_bounds_GPa": [61.8, 65.7], "universal_anisotropy_index": 0.34, "bulk_over_shear_modulus": 2.57, "young_moduli_along_x_y_z_GPa": [179, 179, 171], "linear_compressibilities_along_x_y_z_per_TPa": [1.61, 1.61, 2.97], "longitudinal_sound_speed_km_per_s": 6.72, "transverse_sound_speed_km_per_s": 3.4, "mean_sound_speed_km_per_s": 3.81, "debye_temperature_K": 490, "minimum_lattice_thermal_conductivity_W_per_m_K": 1.4}, "ground_state": {"method": "r²SCAN", "program": "dft", "energy_above_hull_meV_per_atom": 95, "magnetic_order": "none"}, "run_times": {"this_property": ["r²SCAN relaxation in a fixed cell for the elastic constants, 4 runs (10 atoms, 162 k-points, 5 steps): 16 to 23 s each on 16 vCPUs (AMD EPYC), summing to 74 s."]}}